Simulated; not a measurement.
{"formula": "Zr2Pt9Ga", "space_group": "P4/mmm", "property": "electric field gradients and quadrupole couplings", "method": {"name": "r²SCAN", "program": "dft", "known_error": "These runs use's own PAW data, which differ from the ground state's."}, "notes": ["The gradients are for atoms at rest. Vzz is the tensor's principal value of largest size. A site's number counts its element's sites in the structure's order.", "Spin–orbit coupling is left out, which can move the gradients at and beside Pt. In our tests it moved some heavy elements' by next to nothing, and Bi's in Bi₂Se₃ by over half."], "caution": "Some of these results are doubtful; see the notes after them.", "structure": {"cell": {"a": 3.994, "c": 11.911}, "sites": [["Zr", "2g", 0, 0, 0.3284], ["Pt", "1c", 0.5, 0.5, 0], ["Pt", "2e", 0, 0.5, 0.5], ["Pt", "2h", 0.5, 0.5, 0.331], ["Pt", "4i", 0, 0.5, 0.1627], ["Ga", "1a", 0, 0, 0]], "relaxed_in": "r²SCAN", "starting_structure": "a calculated one from the Alexandria database"}, "values": {"sites": {"Zr": {"Vzz_1e21_V_per_m2": null}, "Pt1": {"Vzz_1e21_V_per_m2": -13.5, "asymmetry": 0.0, "Vzz_axis": "along c"}, "Pt2": {"Vzz_1e21_V_per_m2": -7.6, "asymmetry": 0.02, "Vzz_axis": "at right angles to c"}, "Pt3": {"Vzz_1e21_V_per_m2": -9.05, "asymmetry": 0.0, "Vzz_axis": "along c"}, "Pt4": {"Vzz_1e21_V_per_m2": -12.0, "asymmetry": 0.04, "Vzz_axis": "at right angles to c"}, "Ga": {"Vzz_1e21_V_per_m2": null}}}, "ground_state": {"method": "r²SCAN", "program": "dft", "energy_above_hull_meV_per_atom": 0, "magnetic_order": "none"}, "notes_on_the_results": {"notes": ["In 10²¹ V/m², Vzz comes out as +0.1 (asymmetry 0.00) at Zr and +0.12 (asymmetry 0.00) at Ga. That isn't given as a value, since it changes much with the k-points.", "By Löwdin's projections in the DFT code, Pt1's d orbitals hold 9.00 electrons, and dxy + dx²−y² − (dxz + dyz)/2 − dz² is +0.04, with z along the axis of Vzz; Pt3's d orbitals hold 8.97 electrons, and dxy + dx²−y² − (dxz + dyz)/2 − dz² is 0.00, with z along the axis of Vzz; Pt4's d orbitals hold 8.99 electrons, and dxy + dx²−y² − (dxz + dyz)/2 − dz² is +0.02, with z along the axis of Vzz. These counts move charge from anions to cations, so they compare only between sites with like neighbours, and to about 0.03 electron. A positive imbalance makes Vzz more positive, but uneven p orbitals, which aren't counted, often outweigh it.", "The gradient at Pt1, Pt2, Pt3 and Pt4 is what is left of large parts that cancel.", "We haven't compared a gradient at Pt1, Pt2, Pt3 and Pt4 with measurement, so the known error doesn't cover it."]}, "run_times": {"this_property": ["r²SCAN single point with electric field gradients (12 atoms, 968 k-points): 98 s on 4 vCPUs (Intel Xeon).", "r²SCAN single point with electric field gradients on a coarser k-mesh as a check (12 atoms, 486 k-points): 32 s on 4 vCPUs (Intel Xeon).", "r²SCAN single point (12 atoms, 486 k-points): 37 s on 4 vCPUs (AMD EPYC).", "Together these used 11 vCPU-minutes."]}}